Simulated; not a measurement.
{"conductor": "Mo (bcc)", "space_group": "Im-3m (229)", "shape": "a free-standing (111) film", "atoms_in_the_bare_cut's_repeat": "Mo13", "cover_on_the_upper_face": "F", "nominal_thickness_nm_at_r²SCAN's_lattice": 1.18, "series": ["The (111) films of Mo (bcc), with F on the upper face", "Covers on the 1.18 nm (111) film of Mo (bcc)"], "about": "The ballistic conductance counts the channels that are open along the current, with the atoms at rest. It's the most that this perfect periodic structure could pass, with ideal contacts, and isn't a resistivity: a real line conducts far less once it's longer than a mean free path, and roughness can scatter its surface's states most.", "method": "Plane-wave PAW DFT in VASP, in r²SCAN, PBEsol and RPBE, at 450 eV, with the datasets F and Mo_pv, about 13 Å of vacuum and no dipole correction. The structure is r²SCAN's, and in PBEsol and RPBE it's scaled evenly to that method's own bulk volume, without being relaxed again. The self-consistent run, which gives the work function, has a Gaussian smearing of 0.06 eV, and k-points that span 60 Å or more. In its fixed potential we took the bands and their slopes at 895 k-points in r²SCAN, on a mesh that is 2 times as fine near the Fermi level. Our own script then continued each level linearly across its cell of that mesh, found the chemical potential at 300 K, and averaged the number of open channels over the electrons' energies. The bulk's values are calculated likewise, along the same direction. The nominal thickness is that of a layer that holds the conductor's atoms at the bulk's mean volume for an atom. The adsorption energy is over the bare film and half of a molecule of F2, at 0 K and with no zero-point energy, so a negative one binds. 1 fΩ m² is 10⁻¹⁵ Ω m², and one quantum is 77.5 µS.", "structure_found_by": "It's a flat cut through the crystal. It keeps r²SCAN's bulk lattice along its plane, in the shortest repeat. PBEsol relaxed all its atoms, both as cut and from a shaken start with no symmetry. The shaken one ended no lower, to within 6 meV, so r²SCAN then relaxed the other. Longer repeats and other packings weren't searched, so it needn't be the lowest form, and a real film might reconstruct or break up. One F atom in each repeat was then set on the upper face at 6 places in turn, and the whole film was shaken and relaxed in PBEsol. Those ended up to 0.01 eV apart, and r²SCAN relaxed the lowest, in any symmetry that it nearly had and that cost it no energy. Other coverages, other orders and starts beneath the face weren't tried. The cover has one atom in each repeat of the bare film, or 5.8 per nm². It's perfectly ordered, so it changes the bands but scatters nothing. Its atoms lie 4.5 Å apart, in rows that are 3.9 Å apart and run at 60° to [10-1] and 30° to [1-21]. r²SCAN's relaxation has 0.1 eV of smearing, and k-points that span 40 Å or more. With those it also tried a start with parallel moments and one with mixed signs. No moment of 0.1 μB stayed that lowers the cell by 3 meV, so the final runs start with no spin.", "tests": "Our sums gave free electrons' exact conductance within 1% in one, two and three dimensions, but they can miscount at a node or a small gap, usually upwards, unless the mesh there is very fine. Several metals' bulk conductances are within about 1% of those that a second code, our DFT code, gave by another method, and CoSi's and CuAl2's within 3%. A finer mesh moved most tested bulks' by at most about 1%. In seven films, of Cu, Ru, Mo, NiAl, MoP, CoSi and NbAs, a cutoff of 600 eV, 5 Å more vacuum, denser k-points or a finer mesh for the bands moved r²SCAN's conductance by at most 1.1%, its excess energy by 0.4% and its work function by 0.03 eV (0.7%). ", "lab_check": "The conductance hasn't been checked against measurements. The work functions missed our check, on 24 clean faces of ten elements, in films of 1.5 nm or more, against Derry, Kern and Worth's recommended values (as arXiv:1902.07811 quotes them). On average r²SCAN's were 0.28 eV (5.9%) off, PBEsol's 0.20 eV (4.2%) and RPBE's 0.41 eV (8.7%), mostly too low, where our mark was 5%. Their changes between faces were 38 to 43% off, against a mark of 35%, though about 89% had the right sign.", "results": {"r²SCAN": {"ballistic_conductance_along": {"[10-1]": {"in_quanta_of_2e2_over_h_per_nm_of_width": 6.05, "per_area_of_the_cross_section_per_fOhm_m2": 0.396, "the_bulk's_per_fOhm_m2": 1.15, "over_the_bulk's": 0.344, "over_the_bare_film's": 0.806, "quanta_with_the_chemical_potential_shifted_by_eV": {"-0.2": 6.7, "-0.1": 6.66, "+0.1": 6.03, "+0.2": 5.24}, "conductivity_over_the_bulk's_if_all_states_had_one_lifetime": 0.101}, "[1-21]": {"in_quanta_of_2e2_over_h_per_nm_of_width": 6.63, "per_area_of_the_cross_section_per_fOhm_m2": 0.434, "the_bulk's_per_fOhm_m2": 1.19, "over_the_bulk's": 0.364, "over_the_bare_film's": 0.888, "quanta_with_the_chemical_potential_shifted_by_eV": {"-0.2": 7.01, "-0.1": 6.98, "+0.1": 6.78, "+0.2": 5.41}, "conductivity_over_the_bulk's_if_all_states_had_one_lifetime": 0.123}}, "density_of_states_at_the_chemical_potential_per_eV_and_atom_of_the_conductor": 0.62, "the_bulk's_density_of_states": 0.543, "mean_of_the_two_faces'_work_functions_eV": 4.3, "adsorption_energy_eV_per_atom": -4.45}, "PBEsol": {"lengths_scaled_by": 0.992, "ballistic_conductance_along": {"[10-1]": {"in_quanta_of_2e2_over_h_per_nm_of_width": 6.67, "per_area_of_the_cross_section_per_fOhm_m2": 0.44, "the_bulk's_per_fOhm_m2": 1.23, "over_the_bulk's": 0.356, "over_the_bare_film's": 0.835, "quanta_with_the_chemical_potential_shifted_by_eV": {"-0.2": 6.84, "-0.1": 7.04, "+0.1": 6.78, "+0.2": 4.93}, "conductivity_over_the_bulk's_if_all_states_had_one_lifetime": 0.109}, "[1-21]": {"in_quanta_of_2e2_over_h_per_nm_of_width": 7.03, "per_area_of_the_cross_section_per_fOhm_m2": 0.464, "the_bulk's_per_fOhm_m2": 1.28, "over_the_bulk's": 0.363, "over_the_bare_film's": 0.887, "quanta_with_the_chemical_potential_shifted_by_eV": {"-0.2": 6.91, "-0.1": 7.17, "+0.1": 7.42, "+0.2": 5.44}, "conductivity_over_the_bulk's_if_all_states_had_one_lifetime": 0.124}}, "density_of_states_at_the_chemical_potential_per_eV_and_atom_of_the_conductor": 0.657, "the_bulk's_density_of_states": 0.584, "mean_of_the_two_faces'_work_functions_eV": 4.32, "adsorption_energy_eV_per_atom": -4.19}, "RPBE": {"lengths_scaled_by": 1.0062, "ballistic_conductance_along": {"[10-1]": {"in_quanta_of_2e2_over_h_per_nm_of_width": 6.35, "per_area_of_the_cross_section_per_fOhm_m2": 0.413, "the_bulk's_per_fOhm_m2": 1.17, "over_the_bulk's": 0.354, "over_the_bare_film's": 0.818, "quanta_with_the_chemical_potential_shifted_by_eV": {"-0.2": 6.63, "-0.1": 6.86, "+0.1": 6.21, "+0.2": 4.84}, "conductivity_over_the_bulk's_if_all_states_had_one_lifetime": 0.105}, "[1-21]": {"in_quanta_of_2e2_over_h_per_nm_of_width": 6.81, "per_area_of_the_cross_section_per_fOhm_m2": 0.443, "the_bulk's_per_fOhm_m2": 1.21, "over_the_bulk's": 0.366, "over_the_bare_film's": 0.881, "quanta_with_the_chemical_potential_shifted_by_eV": {"-0.2": 6.76, "-0.1": 7.12, "+0.1": 6.9, "+0.2": 5.08}, "conductivity_over_the_bulk's_if_all_states_had_one_lifetime": 0.122}}, "density_of_states_at_the_chemical_potential_per_eV_and_atom_of_the_conductor": 0.694, "the_bulk's_density_of_states": 0.602, "mean_of_the_two_faces'_work_functions_eV": 4.15, "adsorption_energy_eV_per_atom": -3.95}}, "agreement_on_the_conductance_per_area": {"[10-1]": {"range_across_methods_as_percent_of_their_mean": 11, "it_is": "below the bulk's in every method"}, "[1-21]": {"range_across_methods_as_percent_of_their_mean": 7, "it_is": "below the bulk's in every method"}}, "inside_the_film": {"about": "In r²SCAN. The shares of the conductance along [10-1] weigh each state by its projections on the atoms' spheres, which favour d orbitals.", "layers": 13, "spacings_of_the_top_layers_in_the_bulk_and_here_A": [[0.91, 0.737], [0.911, 0.888], [0.911, 0.867]], "the_cover": {"atoms_per_nm2": 5.8, "height_over_the_conductor's_highest_atom_A": 1.29, "bonds_within_1.25_times_its_shortest_A": {"Mo": [2.08, 2.21]}, "percent_of_the_conductance": 0.6}, "percent_of_the_conductance_by_layer_from_the_top": [["Mo", 11.3], ["Mo", 4.9], ["Mo", 8.9], ["Mo", 5.0], ["Mo", 7.4], ["Mo", 6.3], ["Mo", 6.4], ["Mo", 7.2], ["Mo", 5.7], ["Mo", 7.5], ["Mo", 10.5], ["Mo", 5.6], ["Mo", 12.6]]}, "structure_in_r²SCAN": {"repeat_A": [[4.4605, 0.0, 0.0], [2.2303, 3.8629, 0.0]], "currents'_directions": {"[10-1]": [1.0, 0.0, 0.0], "[1-21]": [0.0, -1.0, 0.0]}, "atoms_A": [["Mo", 0.104, 0.033, 7.656], ["Mo", 4.565, 2.612, 8.386], ["Mo", 2.334, 1.322, 9.098], ["Mo", 0.104, 0.037, 10.117], ["Mo", 4.565, 2.611, 11.001], ["Mo", 2.334, 1.326, 11.95], ["Mo", 0.104, 0.038, 12.86], ["Mo", 4.565, 2.61, 13.798], ["Mo", 2.334, 1.313, 14.689], ["Mo", 0.104, 0.034, 15.641], ["Mo", 4.565, 2.623, 16.508], ["Mo", 2.334, 1.316, 17.396], ["Mo", 0.104, -0.044, 18.133], ["F", 2.334, 2.19, 19.426]]}, "run_times": ["r²SCAN relaxation of a bulk crystal, in VASP, 2 runs (1 atoms): 13 to 24 s each on 16 vCPUs (AMD EPYC).", "r²SCAN bands of a bulk crystal, in VASP (1 atoms): 185 s on 16 vCPUs (AMD EPYC).", "PBEsol relaxation of a bulk crystal, in VASP, 2 runs (1 atoms): 6 to 12 s each on 16 vCPUs (AMD EPYC).", "PBEsol bands of a bulk crystal, in VASP (1 atoms): 104 s on 16 vCPUs (AMD EPYC).", "RPBE relaxation of a bulk crystal, in VASP, 2 runs (1 atoms): 9 to 10 s each on 16 vCPUs (AMD EPYC).", "RPBE bands of a bulk crystal, in VASP (1 atoms): 79 s on 16 vCPUs (AMD EPYC).", "PBEsol relaxation of a film, in VASP, 9 runs (13 to 14 atoms): 208 to 4,391 s each on 16 vCPUs (AMD EPYC, Intel Xeon).", "r²SCAN relaxation of a film, in VASP, 2 runs (13 to 14 atoms): 851 to 1,172 s each on 16 vCPUs (AMD EPYC).", "r²SCAN single point of a film, in VASP, 5 runs (13 to 14 atoms): 253 to 1,626 s each on 16 vCPUs (AMD EPYC).", "r²SCAN bands of a film, in VASP, 2 runs (13 to 14 atoms): 7,557 to 14,851 s each on 16 vCPUs (AMD EPYC, Intel Xeon).", "r²SCAN single point of a bulk crystal, in VASP (1 atoms): 40 s on 16 vCPUs (AMD EPYC).", "PBEsol bands of a film, in VASP, 2 runs (13 to 14 atoms): 6,215 to 6,861 s each on 16 vCPUs (AMD EPYC).", "PBEsol single point of a bulk crystal, in VASP (1 atoms): 35 s on 16 vCPUs (AMD EPYC).", "RPBE bands of a film, in VASP, 2 runs (13 to 14 atoms): 2,349 to 6,309 s each on 16 vCPUs (AMD EPYC, Intel Xeon).", "RPBE single point of a bulk crystal, in VASP (1 atoms): 20 s on 16 vCPUs (AMD EPYC).", "PBEsol relaxation of a film, in VASP, which ended unfinished, 2 runs (14 atoms): 2,897 to 4,267 s each on 16 vCPUs (AMD EPYC, Intel Xeon).", "r²SCAN relaxation of a molecule, in VASP, 2 runs (2 atoms): 22 to 31 s each on 16 vCPUs (AMD EPYC).", "r²SCAN single point of a molecule, in VASP (2 atoms): 42 s on 16 vCPUs (AMD EPYC).", "PBEsol single point of a film, in VASP (13 atoms): 216 s on 16 vCPUs (AMD EPYC).", "PBEsol relaxation of a molecule, in VASP, 2 runs (2 atoms): 6 to 47 s each on 16 vCPUs (AMD EPYC).", "PBEsol single point of a molecule, in VASP (2 atoms): 12 s on 16 vCPUs (AMD EPYC).", "RPBE single point of a film, in VASP (13 atoms): 142 s on 16 vCPUs (AMD EPYC).", "RPBE relaxation of a molecule, in VASP, 2 runs (2 atoms): 8 to 17 s each on 16 vCPUs (AMD EPYC).", "RPBE single point of a molecule, in VASP (2 atoms): 12 s on 16 vCPUs (AMD EPYC)."]}